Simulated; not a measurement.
{"formula": "Rb2Sn2O3", "space_group": "R-3m", "property": "refractive index and optical absorption", "method": {"name": "r²SCAN by independent particles, moved to HSE06's gap, without excitons, local fields, phonons or spin–orbit coupling", "program": "dft", "known_error": "In our tests on 54 crystals with direct gaps over 1.2 eV, it missed the refractive index measured below the gap by 3% on average, while Abbe numbers were about a quarter too high, and absorption near the edge was often only half the measured."}, "notes": ["The onsets share the error of HSE06's gap. In our tests on 31 oxides and halides of Zn, Cd, Ga, In, Ge, Sn or Sb, HSE06's gap was nearly always narrower than the measured one, by 0.55 eV on average.", "The remaining notes are on the crystal's structure and ground state.", "The gap in r²SCAN is typically 20 to 30% too narrow, by our tests."], "caution": "Some of these results are doubtful; see the notes after them.", "values": {"refractive_index_at_long_wavelengths": 2.09, "electronic_permittivity": 4.36, "refractive_index_at_589_nm": 2.31, "refractive_index_at_589_nm_by_polarisation": {"across c": 2.39, "along c": 2.14}, "birefringence_at_long_wavelengths": 0.141, "birefringence_at_589_nm": 0.253, "abbe_number": null, "onset_of_direct_absorption_at_1_per_μm_eV": 1.76, "onset_above_band_gap_eV": 0.02, "onset_of_direct_absorption_at_10_per_μm_eV": 3.06, "direct_absorption_at_589_nm_per_μm": 4.4, "efficiency_of_an_ideal_solar_cell_0.5_μm_thick_by_direct_absorption_percent": 27.0}, "structure": {"cell": {"a": 6.111, "c": 15.128}, "sites": [["Rb", "3a", 0, 0, 0], ["Rb", "3b", 0, 0, 0.5], ["Sn", "6c", 0, 0, 0.2357], ["O", "9d", 0.5, 0, 0.5]], "relaxed_in": "r²SCAN", "starting_structure": "a measured one from the Crystallography Open Database"}, "ground_state": {"method": "r²SCAN", "program": "dft", "energy_above_hull_meV_per_atom": 0, "magnetic_order": "none"}, "notes_on_the_results": {"notes": ["Every transition is moved up by 0.37 eV, which makes the least direct gap 1.74 eV, as in HSE06. That is also its band gap.", "The transition across r²SCAN's least direct gap, at Γ, is allowed: its Kane energy 2|p|²/m is 4.45 eV, as a mean over polarisations (6.7 across c and 0.00 along c). That is summed over the 2 transitions within about 0.03 eV of the lowest.", "Some polarisation reaches 1 per μm at 1.75 eV, and at 2.55 eV all of them do, a spread of 0.80 eV. By axis, it is first reached at 1.75 eV across c and 2.55 eV along c.", "Up to 9 eV, the mean ε₂, smoothed, has peaks of 5.4 at 4.0 eV and 2.3 at 7.3 eV.", "Light of 589 nm lies above the direct gap, so the index there is the real part of a complex one, which we haven't tested and which can change fast with the wavelength. The mean index doesn't rise from 656 nm to 486, where it is 2.34 and 2.29, so it has no Abbe number.", "Sunlight (AM1.5G) offers 21.3 mA/cm² above the band gap of 1.74 eV, of which a film 500 nm thick on a mirror, with no reflection at its front, absorbs 20.3. With only the radiative loss of a perfect absorber with that gap, a film's efficiency would be 27.0%.", "Spin–orbit coupling, which is left out, narrows the least direct gap by 0.09 eV, and may move the onsets by as much."]}, "run_times": {"this_property": ["HSE06 single point (7 atoms, 108 k-points): 11 s on 16 vCPUs (AMD EPYC).", "r²SCAN single point with independent-particle optics, 2 runs (7 atoms, 5×5×5 k-mesh): 6 s (1 k-point for the optics, 11 empty bands) and 2.4 min (31 empty bands) on 4 vCPUs (AMD EPYC).", "Together these used 13 vCPU-minutes."]}}